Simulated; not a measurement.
{"formula": "Zr5Fe3", "space_group": "P4/mmm", "property": "electric field gradients and quadrupole couplings", "method": {"name": "r²SCAN", "program": "dft", "known_error": "In our tests on 74 crystals, none a known magnet or with a U, 83 quadrupole couplings lay typically 10% from the measured ones, but small ones can be far off, and in four salts with nearly degenerate d orbitals Fe's Mössbauer splittings were mostly 1.6 to 3 times too large."}, "notes": ["The gradients are for atoms at rest. Vzz is the tensor's principal value of largest size. A coupling is the size of eQVzz/h, for the isotope's tabulated quadrupole moment Q (Stone, IAEA, INDC(NDS)-0833, 2021). A site's number counts its element's sites in the structure's order.", "The gradients are those of the magnetic state, whose order, uneven filling of the orbitals or slight distortion can give a site a gradient or an asymmetry that the structure's symmetry forbids. Where it makes a site's atoms differ, the largest is given. An NQR line leaves out the hyperfine field of that order, which would split it.", "The remaining notes are on the crystal's structure and ground state.", "r²SCAN puts the magnetic metals Cr, Fe and Co too low in energy beside many of their compounds, so one that has been made can seem unstable, most of all where that element is among its competing phases.", "r²SCAN can give a metal moments that are too large, or that the real one lacks, and can choose the wrong order."], "caution": "Some of these results are doubtful; see the notes after them.", "structure": {"cell": {"a": 3.228, "c": 14.031}, "sites": [["Zr", "1a", 0, 0, 0], ["Zr", "2g", 0, 0, 0.2254], ["Zr", "2h", 0.5, 0.5, 0.3878], ["Fe", "1b", 0, 0, 0.5], ["Fe", "2h", 0.5, 0.5, 0.1164]], "relaxed_in": "r²SCAN", "starting_structure": "a guess, made by putting other elements into a known structure and scaling its cell"}, "values": {"sites": {"Zr1": {"Vzz_1e21_V_per_m2": -0.18, "asymmetry": 0.0, "Vzz_axis": "along c", "isotope": "91Zr", "quadrupole_coupling_size_MHz": 0.76, "highest_NQR_line_MHz": 0.228}, "Zr2": {"Vzz_1e21_V_per_m2": 0.97, "asymmetry": 0.0, "Vzz_axis": "along c", "isotope": "91Zr", "quadrupole_coupling_size_MHz": 4.12, "highest_NQR_line_MHz": 1.24}, "Zr3": {"Vzz_1e21_V_per_m2": 1.01, "asymmetry": 0.0, "Vzz_axis": "along c", "isotope": "91Zr", "quadrupole_coupling_size_MHz": 4.31, "highest_NQR_line_MHz": 1.29}, "Fe1": {"Vzz_1e21_V_per_m2": -0.49, "asymmetry": 0.0}, "Fe2": {"Vzz_1e21_V_per_m2": -0.51, "asymmetry": 0.0}}}, "ground_state": {"method": "r²SCAN", "program": "dft", "energy_above_hull_meV_per_atom": 115, "magnetic_order": "ferrimagnetic"}, "notes_on_the_results": {"notes": ["At Fe1 and Fe2, a coarser mesh of k-points may change the gradient by up to a quarter, or by 0.04 × 10²¹ V/m² where it is small."]}, "run_times": {"this_property": ["r²SCAN single point with electric field gradients, 2 runs (8 atoms, spin-polarised): 33 s (1,200 k-points) and 71 s (2,592 k-points) on 16 vCPUs (AMD EPYC)."]}}